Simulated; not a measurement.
{"formula": "Y5Mg4Au", "space_group": "P4/mmm", "property": "electric field gradients and quadrupole couplings", "method": {"name": "r²SCAN", "program": "dft", "known_error": "These runs use the DFT code's usual PAW data, as the ground state did."}, "notes": ["The gradients are for atoms at rest. Vzz is the tensor's principal value of largest size. A coupling is the size of eQVzz/h, for the isotope's tabulated quadrupole moment Q (Stone, IAEA, INDC(NDS)-0833, 2021). A site's number counts its element's sites in the structure's order.", "Spin–orbit coupling is left out, which can move the gradients at and beside Au. In our tests it moved some heavy elements' by next to nothing, and Bi's in Bi₂Se₃ by over half.", "The gradients are those of the magnetic state, whose order, uneven filling of the orbitals or slight distortion can give a site a gradient or an asymmetry that the structure's symmetry forbids. Where it makes a site's atoms differ, the largest is given. An NQR line leaves out the hyperfine field of that order, which would split it."], "caution": "The crystal's structure or ground state is in some doubt; see the notes after the results.", "structure": {"cell": {"a": 3.73, "c": 19.122}, "sites": [["Y", "1a", 0, 0, 0], ["Y", "2g", 0, 0, 0.2071], ["Y", "2g", 0, 0, 0.412], ["Mg", "2h", 0.5, 0.5, 0.1038], ["Mg", "2h", 0.5, 0.5, 0.3069], ["Au", "1d", 0.5, 0.5, 0.5]], "relaxed_in": "r²SCAN", "starting_structure": "a calculated one from the Alexandria database"}, "values": {"sites": {"Y1": {"Vzz_1e21_V_per_m2": -1.32, "asymmetry": 0.0}, "Y2": {"Vzz_1e21_V_per_m2": -0.33, "asymmetry": 0.0}, "Y3": {"Vzz_1e21_V_per_m2": 1.57, "asymmetry": 0.0}, "Mg1": {"Vzz_1e21_V_per_m2": -0.07, "asymmetry": 0.0, "isotope": "25Mg", "quadrupole_coupling_size_MHz": 0.339, "highest_NQR_line_MHz": 0.102}, "Mg2": {"Vzz_1e21_V_per_m2": 0.41, "asymmetry": 0.0, "isotope": "25Mg", "quadrupole_coupling_size_MHz": 1.96, "highest_NQR_line_MHz": 0.589}, "Au": {"Vzz_1e21_V_per_m2": -13.2, "asymmetry": 0.0, "Vzz_axis": "along c", "isotope": "197Au", "quadrupole_coupling_size_MHz": 175, "highest_NQR_line_MHz": 87.5}}}, "ground_state": {"method": "r²SCAN", "program": "dft", "energy_above_hull_meV_per_atom": 22, "magnetic_order": "ferromagnetic", "kind_of_order_is_decided_in_this_method": false}, "notes_on_the_results": {"notes": ["By Löwdin's projections in the DFT code, Au's d orbitals hold 9.59 electrons, and dxy + dx²−y² − (dxz + dyz)/2 − dz² is 0.00, with z along the axis of Vzz. These counts move charge from anions to cations, so they compare only between sites with like neighbours, and to about 0.03 electron. A positive imbalance makes Vzz more positive, but uneven p orbitals, which aren't counted, often outweigh it.", "The gradient at Au is less sure than the known error says. Those of linear gold(I) were 11 to 38% too small, and those of square-planar gold(III) up to 1.9 mm/s off, most of all where the measured one is near zero.", "At Y1, Y2, Y3, Mg1 and Mg2, a coarser mesh of k-points may change the gradient by up to a quarter, or by 0.04 × 10²¹ V/m² where it is small.", "The remaining notes are on the crystal's structure and ground state.", "The magnetic order is undecided, since the lowest states are too close to rank with confidence. DFT often gives a metal weak moments that the real one lacks, so this one's may not be real."]}, "run_times": {"this_property": ["r²SCAN single point with electric field gradients (10 atoms, 1,452 k-points, spin-polarised): 2.6 min on 16 vCPUs (Intel Xeon).", "r²SCAN single point with electric field gradients on a coarser k-mesh as a check (10 atoms, 864 k-points, spin-polarised): 2.2 min on 4 vCPUs (Intel Xeon).", "r²SCAN single point (10 atoms, 507 k-points, spin-polarised): 28 s on 16 vCPUs (AMD EPYC).", "Together these used 57 vCPU-minutes."]}}